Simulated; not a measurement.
{"subject": "A step of wet etching: the Si–N bond of Si(NH₂)–NH at a corner of the cage Si₄(NH)₆, whose other corners bear H, attacked in water by H₃PO₄, with 3 further water molecules", "context": "The cluster is a free molecule that stands for one site of silicon nitride, with no lattice to hold it. The etchant is met in hot phosphoric acid. Clusters and etchants are crossed systematically, so this needn't be a workable etch, and one step's rate isn't a film's etch rate.", "cluster_smiles": "N[Si:1]12N[SiH]3N[SiH](N[SiH](N3)[NH:2]1)N2", "etchant_smiles": "[OH:3]P(O)(O)=O", "numbered_atoms": "1 is the centre, 2 leaves it, and 3 or an atom like it attacks. Protons on N, O, S and halogens are free to move, so the names are of the starting forms.", "total_charge": 0, "method": {"search": "A learned potential (OrbMol-v2), with a correction for the solvent that we fitted to DFT, searched at random for the complexes, intermediates and saddles, with protons passing directly or by way of the other molecules. It kept only paths on which the named etchant breaks the named bond, though a water may bind the centre too, and which leave the cluster's other bonds whole. So an attack by another of the molecules, on another bond or on a capping group may be faster. Most of that search ran on a quicker network that we taught to copy the potential, which then refined the lowest. All structures are closed shells, so no path by way of radicals, or of the solid's own electrons and holes, was searched.", "structures_and_vibrations": "B3LYP-D4 in PySCF, in a C-PCM continuum of water with SMD's radii (but at least 2 Å for metals), then converged the lowest candidates, followed each saddle downhill to both its ends by relaxations in short steps, and gave the vibrations, by differences of its forces. Its basis is def2-SVP on H to F, and def2-TZVP on heavier atoms without the main groups' f functions, with diffuse functions on N, chalcogens and halogens. Every structure, vibration and energy here is from DFT or beyond. ", "energies": "Final energies are single points by PySCF, in the def2-TZVPD basis with density fitting, in SMD's continuum of water at 25 °C, with SMD18's radii for Br and I and at least 2 Å for each metal. Elements past Kr have def2's scalar-relativistic core potentials, and there is no other relativity, no spin–orbit coupling and no counterpoise correction. The second continuum is C-PCM, with 1.2 times the van der Waals radii (1.32 Å for H, and at least 2.4 Å for metals) and no surface tensions. The values in a vacuum are on the same structures. There most ions with two or more negative charges don't bind their last electrons, which only the basis holds in.", "charges_and_bond_orders": "Charges, Wiberg's bond orders (both in intrinsic atomic orbitals) and frontier levels are ωB97M-V's in SMD. Atoms are numbered by their lines in that point's own structure, and angles are in degrees.", "free_energies": "A free energy adds to each method's energy the zero-point and thermal terms of a rigid rotor and harmonic oscillator, with Grimme's free-rotor entropy for soft modes, at 1 mol/L. Each state is the lowest arrangement that was found for it, with no symmetry number or entropy of conformers, so values are for one bond. Changes of conformer and of hydrogen bonds, the moves of protons away from an intermediate's centre or within the reactants' and products' complexes, and a metal's uptake of water are all taken to be fast.", "barriers_and_rates": "The barrier is the largest rise in free energy along the path, from the separate reactants, their complex, or any intermediate that is reached before that rise's top. B3LYP-D4, with estimated thermal terms, judges which minima off the path are so reached. But where such a minimum seemed deep enough to raise the barrier, and its way in lay within about 30 kJ/mol of that top, ωB97M-V at 25 °C settles it for all methods. Every method's barrier is along the path that is lowest by ωB97M-V, which needn't be its own lowest. Rates are Eyring's, with no tunnelling or recrossing. The continuum is that of pure water at 25 °C at every temperature, which is a rough stand-in for a hot or concentrated bath, and its own entropy is counted in the energy. Bringing molecules together costs a gas's entropy here, so a barrier from the separate reactants probably grows too fast with temperature, by roughly 15 kJ/mol in 100 K, and these rates give no reliable activation energy."}, "known_errors": "These calculations missed their check against measurements, in every method. On 31 measured rates of molecules in water, ωB97M-V's barriers are 13 kJ/mol (17%) off on average, which is over a hundredfold in rate. It orders 49 of 53 clearly different pairs of molecules' rates rightly, but its differences are about as far off as the measured ones are large. Against 19 etch rates of Si, Ge and their compounds, each taken as one site's barrier, it's 27 kJ/mol (30%) off, and orders only 16 of 21 clear pairs rightly, so it doesn't predict selectivities. Its 22 activation energies are 30 kJ/mol (51%) too low on average. No molecule tested an oxidation, fluoride's attack on Si, or any bond of Si or Ge but Si–O, and nothing tested HfO₂, ZrO₂, a low-k film or any III–V compound but AlN. For Si–N bonds, ωB97M-V's barriers are 38 kJ/mol (40%) too low on average against six etch rates of silicon nitride, and they wrongly make it faster than silica in dilute HF. In our own tests, three new searches in place of the one, with an earlier and less thorough way of following them up, moved 102 barriers by 4 kJ/mol (6%) on average, 13 of them by over 10, and by at most 26. Converging and vibrating the structures again in a triple-zeta basis on every atom moved 21 smaller cases' barriers by 1.2 kJ/mol (1.4%) on average, and by at most 4. The forces leave out the grid's response. Adding it, on a finer grid, moved 34 structures' free energies by 0.3 kJ/mol on average (0.4% of a typical barrier), and by at most 3.", "separate_reactants": {"about": "The zero of every level is the cluster alone at 1 mol/L, and the etchant together with its waters at 1 mol/L, each in the continuum.", "cluster": {"centre": "Si2", "centre's_charge": 1.72, "centre's_neighbours": [{"atoms": "Si2–N10", "group": "NH(Si), which leaves", "length_ang": 1.747, "bond_order": 0.74, "charge": -1.2, "hydrogen_bonds_accepted": 0}, {"atoms": "Si2–N1", "group": "NH₂", "length_ang": 1.701, "bond_order": 0.87, "charge": -1.03, "hydrogen_bonds_accepted": 0, "angle_from_the_leaving_atom": 111}, {"atoms": "Si2–N3", "group": "NH(Si)", "length_ang": 1.753, "bond_order": 0.73, "charge": -1.2, "hydrogen_bonds_accepted": 0, "angle_from_the_leaving_atom": 109}, {"atoms": "Si2–N11", "group": "NH(Si)", "length_ang": 1.746, "bond_order": 0.74, "charge": -1.21, "hydrogen_bonds_accepted": 0, "angle_from_the_leaving_atom": 104}], "highest_filled_eV": -9.176, "lowest_empty_eV": 0.731}, "etchant_with_its_waters": {"molecules": "H₃PO₄ + 3 H₂O", "highest_filled_eV": -11.023, "imaginary_modes_counted_as_real_per_cm": ["14i"]}}, "mechanism": "direct: no adduct of the new group was found to lie on the path", "lowest_path_found": [{"point": "the reactants' complex", "molecules": "Si₄H₁₂N₇⁺ + H₂PO₄⁻ + 3 H₂O", "free_energy_at_25_C_kJ_per_mol": {"ωB97M-V": -8.1, "PBE0-D3(BJ)": -20.2, "r²SCAN-D4": -16.7, "LC-ωPBE-D3(BJ)": -18.1, "ωB97M-V in C-PCM": -0.7}, "energy_without_thermal_terms_by_ωB97M-V_kJ_per_mol": -78.5, "centre": "Si2", "centre's_charge": 1.74, "centre's_neighbours": [{"atoms": "Si2–N10", "group": "NH₂(Si), which leaves", "length_ang": 1.843, "bond_order": 0.56, "charge": -0.98, "hydrogen_bonds_accepted": 0}, {"atoms": "Si2–N1", "group": "NH₂", "length_ang": 1.677, "bond_order": 0.94, "charge": -1.02, "hydrogen_bonds_accepted": 0, "angle_from_the_leaving_atom": 114}, {"atoms": "Si2–N3", "group": "NH(Si)", "length_ang": 1.713, "bond_order": 0.82, "charge": -1.19, "hydrogen_bonds_accepted": 0, "angle_from_the_leaving_atom": 103}, {"atoms": "Si2–N11", "group": "NH(Si)", "length_ang": 1.744, "bond_order": 0.74, "charge": -1.17, "hydrogen_bonds_accepted": 1, "angle_from_the_leaving_atom": 101}]}, {"point": "saddle 1", "what": "Between the two ends of its descents, Si2–O14 forms and Si2–N10 breaks.", "unstable_mode_per_cm": "74i", "that_mode_mostly_changes": ["Si2–O14"], "free_energy_at_25_C_kJ_per_mol": {"ωB97M-V": 8.9, "PBE0-D3(BJ)": 3.6, "r²SCAN-D4": 5.2, "LC-ωPBE-D3(BJ)": -0.7, "ωB97M-V in C-PCM": 19.0}, "energy_without_thermal_terms_by_ωB97M-V_kJ_per_mol": -67.7, "centre": "Si2", "centre's_charge": 1.72, "centre's_neighbours": [{"atoms": "Si2–N10", "group": "NH₂(Si), which leaves", "length_ang": 1.917, "bond_order": 0.52, "charge": -0.94, "hydrogen_bonds_accepted": 0}, {"atoms": "Si2–N1", "group": "NH₂", "length_ang": 1.681, "bond_order": 0.92, "charge": -1.02, "hydrogen_bonds_accepted": 0, "angle_from_the_leaving_atom": 99}, {"atoms": "Si2–N3", "group": "NH(Si)", "length_ang": 1.718, "bond_order": 0.79, "charge": -1.19, "hydrogen_bonds_accepted": 0, "angle_from_the_leaving_atom": 97}, {"atoms": "Si2–N11", "group": "NH(Si)", "length_ang": 1.75, "bond_order": 0.72, "charge": -1.18, "hydrogen_bonds_accepted": 1, "angle_from_the_leaving_atom": 98}, {"atoms": "Si2–O14", "group": "O(P)", "length_ang": 2.502, "bond_order": 0.15, "charge": -1.03, "hydrogen_bonds_accepted": 1, "angle_from_the_leaving_atom": 176}]}, {"point": "the products' complex", "molecules": "Si₄H₁₆PN₇O₅ + 2 H₂O", "free_energy_at_25_C_kJ_per_mol": {"ωB97M-V": -136.9, "PBE0-D3(BJ)": -144.2, "r²SCAN-D4": -152.7, "LC-ωPBE-D3(BJ)": -148.2, "ωB97M-V in C-PCM": -132.7}, "energy_without_thermal_terms_by_ωB97M-V_kJ_per_mol": -218.1, "centre": "Si2", "centre's_charge": 1.78, "centre's_neighbours": [{"atoms": "Si2–N10", "group": "NH₂(Si), which leaves", "length_ang": 4.439, "bond_order": 0, "charge": -1.0, "hydrogen_bonds_accepted": 1}, {"atoms": "Si2–N1", "group": "NH₃", "length_ang": 1.972, "bond_order": 0.45, "charge": -0.77, "hydrogen_bonds_accepted": 0}, {"atoms": "Si2–N3", "group": "NH₂(Si)", "length_ang": 1.973, "bond_order": 0.46, "charge": -0.95, "hydrogen_bonds_accepted": 0}, {"atoms": "Si2–N11", "group": "NH(Si)", "length_ang": 1.726, "bond_order": 0.8, "charge": -1.19, "hydrogen_bonds_accepted": 0}, {"atoms": "Si2–O16", "group": "O(P)", "length_ang": 1.676, "bond_order": 0.63, "charge": -0.99, "hydrogen_bonds_accepted": 0}, {"atoms": "Si2–O18", "group": "OH", "length_ang": 1.667, "bond_order": 0.73, "charge": -0.9, "hydrogen_bonds_accepted": 0}]}], "barrier": {"at_25_C_kJ_per_mol": {"ωB97M-V": 17.0, "PBE0-D3(BJ)": 23.8, "r²SCAN-D4": 21.8, "LC-ωPBE-D3(BJ)": 17.3, "ωB97M-V in C-PCM": 19.7}, "range_over_the_methods_kJ_per_mol": 6.8, "that_range_as_percent_of_ωB97M-V's_barrier": 40, "by_ωB97M-V_it_runs": "from the reactants' complex to saddle 1", "its_parts_by_ωB97M-V_kJ_per_mol": {"energy_in_a_vacuum": 76.7, "the_continuum": -65.8, "zero_point_energy": 3.1, "thermal_enthalpy": -2.0, "minus_T_times_entropy": 5.0}, "the_same_rise_by_the_structures'_B3LYP-D4_kJ_per_mol": 25.2}, "rates": [{"celsius": 25, "barrier_by_ωB97M-V_kJ_per_mol": 17.0, "log10_of_the_rate_per_second_with_1_mol_per_L_of_etchant": {"ωB97M-V": 9.8, "PBE0-D3(BJ)": 8.6, "r²SCAN-D4": 9.0, "LC-ωPBE-D3(BJ)": 9.8, "ωB97M-V in C-PCM": 9.3}, "log10_of_the_dilute_rate_constant_from_the_separate_reactants_by_ωB97M-V_L_per_mol_s": "so high that the reactants' meeting would limit it"}, {"celsius": 80, "barrier_by_ωB97M-V_kJ_per_mol": 20.5, "log10_of_the_rate_per_second_with_1_mol_per_L_of_etchant": {"ωB97M-V": 9.8, "PBE0-D3(BJ)": 9.3, "r²SCAN-D4": 9.5, "LC-ωPBE-D3(BJ)": 10.2, "ωB97M-V in C-PCM": 8.3}}, {"celsius": 160, "barrier_by_ωB97M-V_kJ_per_mol": 37.5, "log10_of_the_rate_per_second_with_1_mol_per_L_of_etchant": {"ωB97M-V": 8.4, "PBE0-D3(BJ)": 9.1, "r²SCAN-D4": 8.9, "LC-ωPBE-D3(BJ)": 9.6, "ωB97M-V in C-PCM": 7.2}}], "another_path": {"mechanism": "associative: the centre takes a new group, and the bond breaks afterwards", "points": ["the reactants' complex", {"point": "saddle 2", "what": "Between the two ends of its descents, Si2–O14 forms.", "unstable_mode_per_cm": "33i", "that_mode_mostly_changes": ["Si2–O14"], "free_energy_at_25_C_kJ_per_mol": {"ωB97M-V": 16.3, "PBE0-D3(BJ)": 6.3, "r²SCAN-D4": 10.8, "LC-ωPBE-D3(BJ)": 6.0, "ωB97M-V in C-PCM": 24.4}, "energy_without_thermal_terms_by_ωB97M-V_kJ_per_mol": -53.1, "centre": "Si2", "centre's_charge": 1.72, "centre's_neighbours": [{"atoms": "Si2–N10", "group": "NH₂(Si), which leaves", "length_ang": 1.859, "bond_order": 0.58, "charge": -0.96, "hydrogen_bonds_accepted": 0}, {"atoms": "Si2–N1", "group": "NH₂", "length_ang": 1.688, "bond_order": 0.9, "charge": -1.03, "hydrogen_bonds_accepted": 0, "angle_from_the_leaving_atom": 102}, {"atoms": "Si2–N3", "group": "NH(Si)", "length_ang": 1.741, "bond_order": 0.73, "charge": -1.19, "hydrogen_bonds_accepted": 1, "angle_from_the_leaving_atom": 101}, {"atoms": "Si2–N11", "group": "NH(Si)", "length_ang": 1.727, "bond_order": 0.77, "charge": -1.19, "hydrogen_bonds_accepted": 0, "angle_from_the_leaving_atom": 101}, {"atoms": "Si2–O14", "group": "O(P)", "length_ang": 2.783, "bond_order": 0.08, "charge": -1.09, "hydrogen_bonds_accepted": 0, "angle_from_the_leaving_atom": 173}]}, {"point": "intermediate 1", "what": "an adduct", "molecules": "Si₄H₁₄PN₇O₄ + 3 H₂O", "free_energy_at_25_C_kJ_per_mol": {"ωB97M-V": -25.1, "PBE0-D3(BJ)": -31.9, "r²SCAN-D4": -31.5, "LC-ωPBE-D3(BJ)": -35.6, "ωB97M-V in C-PCM": -21.0}, "energy_without_thermal_terms_by_ωB97M-V_kJ_per_mol": -97.6, "centre": "Si2", "centre's_charge": 1.7, "centre's_neighbours": [{"atoms": "Si2–N10", "group": "NH₂(Si), which leaves", "length_ang": 2.189, "bond_order": 0.32, "charge": -0.96, "hydrogen_bonds_accepted": 0}, {"atoms": "Si2–N1", "group": "NH₂", "length_ang": 1.708, "bond_order": 0.86, "charge": -1.02, "hydrogen_bonds_accepted": 0, "angle_from_the_leaving_atom": 84}, {"atoms": "Si2–N3", "group": "NH(Si)", "length_ang": 1.766, "bond_order": 0.69, "charge": -1.17, "hydrogen_bonds_accepted": 1, "angle_from_the_leaving_atom": 88}, {"atoms": "Si2–N11", "group": "NH(Si)", "length_ang": 1.75, "bond_order": 0.73, "charge": -1.19, "hydrogen_bonds_accepted": 0, "angle_from_the_leaving_atom": 89}, {"atoms": "Si2–O14", "group": "O(P)", "length_ang": 1.79, "bond_order": 0.51, "charge": -0.97, "hydrogen_bonds_accepted": 0, "angle_from_the_leaving_atom": 173}]}, {"point": "saddle 3", "what": "Between the two ends of its descents, Si2–N10 breaks.", "unstable_mode_per_cm": "118i", "that_mode_mostly_changes": ["Si2–N10"], "free_energy_at_25_C_kJ_per_mol": {"ωB97M-V": -23.9, "PBE0-D3(BJ)": -29.7, "r²SCAN-D4": -29.7, "LC-ωPBE-D3(BJ)": -32.6, "ωB97M-V in C-PCM": -22.8}, "energy_without_thermal_terms_by_ωB97M-V_kJ_per_mol": -86.6, "centre": "Si2", "centre's_charge": 1.73, "centre's_neighbours": [{"atoms": "Si2–N10", "group": "NH₂(Si), which leaves", "length_ang": 2.448, "bond_order": 0.21, "charge": -0.99, "hydrogen_bonds_accepted": 0}, {"atoms": "Si2–N1", "group": "NH₂", "length_ang": 1.701, "bond_order": 0.87, "charge": -1.02, "hydrogen_bonds_accepted": 0, "angle_from_the_leaving_atom": 80}, {"atoms": "Si2–N3", "group": "NH(Si)", "length_ang": 1.758, "bond_order": 0.71, "charge": -1.18, "hydrogen_bonds_accepted": 1, "angle_from_the_leaving_atom": 86}, {"atoms": "Si2–N11", "group": "NH(Si)", "length_ang": 1.737, "bond_order": 0.74, "charge": -1.2, "hydrogen_bonds_accepted": 0, "angle_from_the_leaving_atom": 85}, {"atoms": "Si2–O14", "group": "O(P)", "length_ang": 1.745, "bond_order": 0.56, "charge": -0.97, "hydrogen_bonds_accepted": 0, "angle_from_the_leaving_atom": 172}]}, "the products' complex"], "barrier_at_25_C_kJ_per_mol": {"ωB97M-V": 24.4, "PBE0-D3(BJ)": 26.5, "r²SCAN-D4": 27.5, "LC-ωPBE-D3(BJ)": 24.1, "ωB97M-V in C-PCM": 25.0}}, "net_reaction": {"about": "That bond's reaction with the neutral reagent, between separate molecules in the continuum with no explicit water, each at 1 mol/L but for water, which is pure. The form of N[SiH]1N[SiH]2N[SiH](N1)N[Si](N)(OP(=O)(O)O)N2 that is used has NH₃(Si) and O(P) in place of the named form's NH₂(Si) and OH(P), since none was found that is clearly lower by ωB97M-V. Against eight measured equilibria, ωB97M-V's net reactions are 28 kJ/mol (109%) too favourable for the four in which HF replaces a borate's OH, and 6 (47%) off on average for the rest.", "smiles": "N[Si]12N[SiH]3N[SiH](N[SiH](N3)N1)N2 + O=P(O)(O)O >> N[SiH]1N[SiH]2N[SiH](N1)N[Si](N)(OP(=O)(O)O)N2", "free_energy_at_25_C_kJ_per_mol": {"ωB97M-V": -129.6, "PBE0-D3(BJ)": -139.0, "r²SCAN-D4": -142.7, "LC-ωPBE-D3(BJ)": -139.6, "ωB97M-V in C-PCM": -119.0}, "energy_without_thermal_terms_by_ωB97M-V_kJ_per_mol": -188.2}, "other_saddles_or_held_points": {"about": "These are the structures' own B3LYP-D4 energies, with no thermal terms, above the reactants' complex. None is on the paths above.", "list": [{"between": ["the products' complex", "an adduct"], "is_a_saddle": true, "energy_kJ_per_mol": -18.0, "changing_bonds_ang": ["Si–N 2.55"]}, {"between": ["an adduct", "an adduct"], "is_a_saddle": true, "energy_kJ_per_mol": 13.1, "changing_bonds_ang": ["N–H 1.39", "O–H 1.14"]}, {"between": ["the reactants' complex", "an adduct"], "is_a_saddle": true, "energy_kJ_per_mol": 31.2, "changing_bonds_ang": ["Si–O 2.54"]}]}, "starts_in_the_search": 9012, "series": ["SiR with three bridges to the cage Si₄(NH)₆, in which what changes is the group R on the centre", "Si(NH₂)–NH at a corner of the cage Si₄(NH)₆, whose other corners bear H with each etchant"], "structures_ang": {"the separate cluster": ["N 1.506 0.786 -2.602", "Si 0.681 0.281 -1.203", "N 1.225 1.241 0.159", "Si 0.375 0.942 1.651", "N 0.549 -0.749 2.038", "Si 0.028 -1.826 0.765", "N -1.650 -1.465 0.484", "Si -1.979 0.188 0.040", "N -1.327 1.165 1.329", "N -1.042 0.502 -1.391", "N 0.853 -1.385 -0.711", "H 1.248 0.408 -3.512", "H 2.505 0.980 -2.561", "H 1.333 2.236 -0.056", "H 0.850 1.814 2.743", "H 1.448 -1.011 2.452", "H 0.277 -3.238 1.115", "H -2.102 -2.154 -0.122", "H -3.419 0.436 -0.168", "H -1.909 1.176 2.172", "H -1.276 1.379 -1.864", "H 1.824 -1.706 -0.758"], "the reactants' complex": ["N 1.442 1.037 -1.520", "Si 1.753 0.159 -0.125", "N 3.342 -0.472 -0.022", "Si 3.764 -1.305 1.452", "N 3.312 -0.263 2.771", "Si 1.663 0.265 2.843", "N 0.683 -1.174 2.846", "Si 1.002 -2.320 1.614", "N 2.678 -2.670 1.557", "N 0.704 -1.345 0.065", "N 1.299 1.047 1.305", "O -1.549 1.936 -1.118", "P -2.189 1.097 0.092", "O -1.846 -0.368 -0.087", "O -1.397 1.694 1.337", "O -3.643 1.427 0.262", "O -1.719 -1.190 -2.749", "O -2.809 1.367 -3.407", "O -5.122 1.452 -2.008", "H 1.837 0.761 -2.417", "H 0.544 1.512 -1.621", "H 4.073 0.112 -0.436", "H 5.178 -1.704 1.480", "H 3.698 -0.541 3.678", "H 1.375 1.152 3.978", "H -0.301 -1.062 3.103", "H 0.111 -3.484 1.585", "H 2.932 -3.496 1.009", "H 0.841 -1.939 -0.765", "H 1.655 2.009 1.257", "H -1.969 1.753 -2.008", "H -0.304 -1.020 0.021", "H -0.423 1.451 1.343", "H -1.752 -0.963 -1.793", "H -2.065 -0.380 -3.173", "H -2.780 2.009 -4.133", "H -3.731 1.403 -3.036", "H -5.647 0.638 -2.041", "H -4.640 1.416 -1.139"], "saddle 1": ["N 1.523 2.336 0.216", "Si 0.751 0.958 0.794", "N -0.928 0.638 0.623", "Si -1.642 -0.651 1.525", "N -0.566 -2.015 1.253", "Si 1.077 -1.846 1.819", "N 1.019 -1.326 3.478", "Si 0.066 0.056 3.804", "N -1.512 -0.223 3.206", "N 0.736 1.373 2.665", "N 1.697 -0.512 0.869", "O 0.680 -1.018 -3.727", "P 0.734 -0.856 -2.244", "O 0.627 0.540 -1.670", "O -0.438 -1.783 -1.636", "O 2.089 -1.505 -1.692", "O -0.713 0.716 -5.293", "O -1.402 1.962 -2.878", "O -2.941 -0.300 -2.141", "H 1.627 2.506 -0.779", "H 1.646 3.169 0.785", "H -1.236 0.691 -0.348", "H -3.022 -0.947 1.121", "H -0.974 -2.924 1.495", "H 1.877 -3.068 1.666", "H 1.836 -1.496 4.068", "H 0.148 0.576 5.173", "H -2.244 0.396 3.563", "H 1.698 1.609 2.947", "H 2.672 -0.301 1.110", "H -0.075 1.190 -5.846", "H 0.199 2.241 2.802", "H -0.443 -1.905 -0.648", "H 2.175 -1.219 -0.741", "H -0.171 0.079 -4.761", "H -1.237 1.677 -3.805", "H -0.644 1.555 -2.395", "H -2.494 0.538 -2.398", "H -2.197 -0.909 -1.977"], "the products' complex": ["N -1.027 2.480 -1.457", "Si -0.187 0.695 -1.435", "N 0.855 -0.980 -1.410", "Si 0.305 -2.493 -0.578", "N -1.247 -2.806 -1.226", "Si -2.384 -1.537 -0.912", "N -2.535 -1.503 0.811", "Si -1.278 -1.695 1.968", "N 0.124 -2.163 1.080", "N -0.988 -0.201 2.838", "N -1.733 -0.063 -1.562", "O 1.360 0.979 2.370", "P 1.767 1.248 0.862", "O 2.254 2.666 0.739", "O 2.727 0.188 0.369", "O 0.379 1.079 0.095", "O 3.018 -1.961 1.979", "O 0.748 1.102 -2.754", "O 1.184 4.320 -1.080", "H -0.311 3.226 -1.352", "H -1.560 2.689 -2.307", "H 1.060 -1.202 -2.392", "H 1.314 -3.521 -0.881", "H -1.263 -3.185 -2.176", "H -3.704 -1.760 -1.530", "H -3.407 -1.111 1.171", "H -1.589 -2.699 3.013", "H 1.013 -2.120 1.596", "H -1.071 -0.266 3.855", "H -2.483 0.600 -1.761", "H -1.675 2.589 -0.671", "H 1.760 -0.687 -0.993", "H 0.624 1.967 -3.168", "H 2.974 -1.173 1.378", "H -1.560 0.589 2.530", "H 0.968 5.148 -0.628", "H 1.598 3.742 -0.383", "H 3.482 -2.641 1.469", "H 0.486 0.462 2.533"], "saddle 2": ["N 1.993 1.634 -1.027", "Si 0.785 0.474 -0.815", "N -0.304 0.604 0.537", "Si -1.673 -0.468 0.554", "N -1.086 -2.095 0.273", "Si -0.126 -2.321 -1.180", "N -1.175 -1.831 -2.484", "Si -1.847 -0.260 -2.368", "N -2.621 -0.073 -0.854", "N -0.363 0.842 -2.230", "N 1.174 -1.180 -1.126", "O 1.206 0.442 3.016", "P 2.472 -0.207 2.527", "O 2.756 -0.121 1.058", "O 3.763 0.424 3.266", "O 2.541 -1.722 3.039", "O -1.314 3.501 -1.990", "O -1.213 3.293 0.726", "O 0.353 -3.092 2.512", "H 2.739 1.690 -0.338", "H 1.767 2.538 -1.436", "H 0.208 0.612 1.440", "H -2.449 -0.358 1.799", "H -1.841 -2.787 0.346", "H 0.343 -3.707 -1.326", "H -0.907 -2.130 -3.425", "H -2.620 0.185 -3.533", "H -3.254 0.727 -0.773", "H -0.690 1.840 -2.167", "H 1.986 -1.468 -0.573", "H -0.927 2.343 0.700", "H 0.187 0.791 -3.098", "H 3.666 0.494 4.230", "H -1.371 3.521 -1.001", "H -2.232 3.559 -2.298", "H -2.066 3.288 1.187", "H -0.120 -2.719 1.722", "H 0.548 -4.012 2.278", "H 1.710 -2.251 2.828"], "intermediate 1": ["N 1.725 1.809 -1.232", "Si 0.854 0.442 -0.693", "N -0.502 0.568 0.432", "Si -1.915 -0.425 0.283", "N -1.381 -2.044 -0.135", "Si -0.408 -2.179 -1.597", "N -1.441 -1.560 -2.852", "Si -2.024 0.036 -2.587", "N -2.852 0.100 -1.081", "N -0.534 0.992 -2.294", "N 0.963 -1.157 -1.396", "O 1.251 0.327 2.925", "P 2.266 -0.273 2.010", "O 2.114 0.137 0.541", "O 3.758 0.187 2.320", "O 2.335 -1.838 2.118", "O 0.797 3.114 2.726", "O -1.104 3.317 0.580", "O 0.080 -3.054 2.022", "H 2.608 2.059 -0.799", "H 1.498 2.391 -2.029", "H -0.168 0.593 1.401", "H -2.697 -0.406 1.530", "H -2.175 -2.695 -0.159", "H -0.003 -3.572 -1.855", "H -1.183 -1.786 -3.815", "H -2.806 0.575 -3.713", "H -3.479 0.895 -0.940", "H -0.755 1.974 -2.095", "H 1.801 -1.651 -1.085", "H -0.984 2.341 0.444", "H 0.067 0.999 -3.125", "H 4.040 0.051 3.241", "H 0.136 3.226 2.011", "H 0.943 2.145 2.783", "H -2.004 3.410 0.927", "H -0.439 -2.713 1.237", "H 0.186 -4.006 1.869", "H 1.434 -2.328 2.080"], "saddle 3": ["N 1.836 1.860 -0.856", "Si 1.112 0.481 -0.172", "N -0.368 0.580 0.771", "Si -1.698 -0.522 0.575", "N -1.019 -2.121 0.330", "Si 0.075 -2.273 -1.041", "N -0.919 -1.872 -2.407", "Si -1.665 -0.315 -2.346", "N -2.572 -0.184 -0.881", "N -0.325 0.807 -2.127", "N 1.335 -1.124 -0.799", "O 1.223 0.353 3.454", "P 2.343 -0.095 2.592", "O 2.270 0.422 1.133", "O 3.717 0.466 3.160", "O 2.549 -1.649 2.551", "O -1.818 3.585 -2.092", "O -1.384 3.215 0.580", "O 0.388 -3.004 2.551", "H 2.620 2.305 -0.388", "H 1.534 2.354 -1.686", "H -0.132 0.691 1.764", "H -2.569 -0.465 1.762", "H -1.770 -2.819 0.271", "H 0.634 -3.632 -1.158", "H -0.580 -2.165 -3.326", "H -2.495 -0.041 -3.536", "H -3.268 0.563 -0.848", "H -0.633 1.785 -2.073", "H 2.245 -1.524 -0.563", "H -1.040 2.284 0.628", "H 0.378 0.748 -2.868", "H 4.506 0.261 2.628", "H -1.736 3.475 -1.113", "H -2.685 3.213 -2.312", "H -2.176 3.219 1.138", "H -0.139 -2.695 1.755", "H 0.538 -3.952 2.411", "H 1.686 -2.214 2.542"]}, "run_times": ["search by a learned potential (OrbMol-v2) plus a model of solvation (39 atoms): 1,439 s on 32 vCPUs (Intel Xeon).", "convergence of saddles, with the descents to their ends, by B3LYP-D4 in C-PCM water, in PySCF, 6 runs (39 atoms): 896 to 1,965 s each on 16 vCPUs (AMD EPYC).", "relaxation of the lowest candidates by B3LYP-D4 in C-PCM water, in PySCF, 5 runs (30 to 39 atoms): 248 to 1,407 s each on 16 vCPUs (AMD EPYC, Intel Xeon).", "vibrations by B3LYP-D4 in C-PCM water, in PySCF, 15 runs (30 to 39 atoms): 1,221 to 2,180 s each on 32 vCPUs (AMD EPYC, Intel Xeon).", "def2-TZVPD single points in PySCF, in four functionals in SMD water, and in ωB97M-V also in C-PCM and a vacuum, 9 runs (39 atoms): 840 to 1,386 s each on 16 vCPUs (AMD EPYC, Intel Xeon).", "search by a learned potential (OrbMol-v2) plus a model of solvation, 3 runs (17 to 30 atoms): 84 to 596 s each on 16 vCPUs (AMD EPYC, Intel Xeon).", "relaxation of the lowest candidates by B3LYP-D4 in C-PCM water, in PySCF (22 atoms): 263 s on 8 vCPUs (AMD EPYC).", "vibrations by B3LYP-D4 in C-PCM water, in PySCF, 2 runs (17 to 22 atoms): 212 to 572 s each on 16 vCPUs (AMD EPYC).", "relaxation of the lowest candidates by B3LYP-D4 in C-PCM water, in PySCF, 2 runs (8 to 17 atoms): 66 to 276 s each on 4 vCPUs (AMD EPYC).", "search by a learned potential (OrbMol-v2) plus a model of solvation (8 atoms): 161 s on 4 vCPUs (AMD EPYC).", "vibrations by B3LYP-D4 in C-PCM water, in PySCF (8 atoms): 79 s on 4 vCPUs (AMD EPYC).", "def2-TZVPD single points in PySCF, in four functionals in SMD water, and in ωB97M-V also in C-PCM and a vacuum, 3 runs (8 to 22 atoms): 177 to 540 s each on 4 vCPUs (AMD EPYC).", "def2-TZVPD single points in PySCF, in four functionals in SMD water, and in ωB97M-V also in C-PCM and a vacuum (30 atoms): 1,327 s on 8 vCPUs (Intel Xeon)."]}